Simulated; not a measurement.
{"formula": "Na3Co2SbO6", "space_group": "C2/m", "property": "lattice thermal conductivity", "of": {"temperature_K": 600}, "method": {"name": "the phonons' Boltzmann equation with three-phonon, four-phonon and isotope scattering but none by spins, and wave-like tunnelling between branches, on forces from r²SCAN+U", "program": "The DFT code, phono3py 4.13 and FourPhonon 1.3, with our own scripts for the force constants", "known_error": "In our test of r²SCAN near 300 K on 7 crystals with such strongly damped phonons, it was typically a factor of 1.4 from the measured value, and mostly too low. None of those was a metal or a magnet, or held hydrogen."}, "notes": ["The crystal is taken as perfectly ordered, and any mixing of its elements on one kind of site, as in a solid solution, would usually lower the conductivity, and greatly if their masses differ widely.", "The conductivity is a mean over directions, for the perfect lattice as it is at 0 K, whether or not that survives to this temperature.", "The force constants were fitted to the forces in 118 randomly displaced supercells, with Born charges found by perturbation theory with PBEsol+U, on the crystal as relaxed in that, with a U of 3.32 eV on Co.", "The forces are those of the ferromagnetic state that was calculated, at 0 K. Heat that the spins carry is left out, and so is their scattering of phonons. That scattering would lower the lattice's part, above all where the spins are disordered. In our test at 300 K, MnF₂, MnO and MnTe, and NiO and Fe₂O₃ with a U, came out at 0.7 to 1.4 times their measured conductivities, but Cr₂O₃ at 3.4 times.", "The strongest bonds set the cubic forces' share, which says little of a loosely held atom.", "The carriers' medians are weighted by the heat that each mode carries, and that of the free path needn't be the product of the other two. These medians follow whichever modes still carry the heat, so more scattering can raise them.", "Branches are counted from the lowest at each wavevector.", "The phonons' mesh has 810 wavevectors, and a listed mode's share of the heat is that of all its equivalent wavevectors together. The modes nearest Γ also stand for the longer waves that the mesh misses, so their shares, and those of the lowest frequencies, depend on the mesh.", "Tunnelling between branches is in the conductivity, and is left out of the shares of the heat and of the medians.", "An element's sites are numbered in the order in which the structure lists them.", "The heat capacity and the diffusivity too are the vibrations' alone.", "Wavevectors q are in the reciprocal axes of the conventional cell.", "The values leave out spin–orbit coupling.", "The remaining notes are on the crystal's structure and ground state.", "In our tests on oxides, the gap in r²SCAN with a U missed measured ones by 0.5 eV on average, and was about as often too wide as too narrow.", "r²SCAN+U can choose the wrong magnetic order, or give one to a crystal that really has none."], "caution": "Some of these results are doubtful; see the notes after them.", "structure": {"cell": {"a": 5.376, "b": 9.295, "c": 5.617, "beta": 108.65}, "sites": [["Na", "2a", 0, 0, 0], ["Na", "4g", 0, 0.3261, 0], ["Co", "4h", 0, 0.1662, 0.5], ["Sb", "2d", 0, 0.5, 0.5], ["O", "4i", 0.2546, 0, 0.7052], ["O", "8j", 0.2259, 0.3426, 0.7061]], "relaxed_in": "r²SCAN+U (U = 2.3 eV on Co)", "starting_structure": "a calculated one from the Materials Project"}, "values": {"conductivity_W_per_m_K": 3.6, "conductivity_by_axis_W_per_m_K": {"a": 4.2, "b": 3.9, "c": 2.8}, "principal_conductivities_W_per_m_K": [2.7, 3.9, 4.2], "isotopically_pure_conductivity_W_per_m_K": 3.6, "conductivity_in_100_nm_grains_W_per_m_K": 3.0, "conductivity_by_axis_within_one_100_nm_grain_W_per_m_K": {"a": 3.5, "b": 3.4, "c": 2.2}, "frequency_below_which_heat_is_carried_in_100_nm_grains_cm-1": {"50%": 97, "90%": 236}, "percent_of_heat_by_the_lowest_three_branches_in_100_nm_grains": 75, "lattice_thermal_diffusivity_mm2_per_s": 1.0, "isochoric_heat_capacity_MJ_per_m3_K": 3.53, "heat_carriers": {"median_free_path_nm": 12, "median_speed_km_per_s": 3.5, "median_lifetime_ps": 3.2, "percent_of_heat_capacity_that_carries_half_the_heat": 0.89}, "frequency_below_which_heat_is_carried_cm-1": {"50%": 84, "90%": 219}, "percent_of_heat_by_frequency_cm-1": {"0 to 50": 25, "50 to 100": 34, "100 to 150": 22, "150 to 200": 6, "200 to 250": 5, "250 to 300": 2, "300 to 350": 1, "over 350": 5}, "percent_of_heat_by_branch": {"1": 17, "2": 34, "3": 29, "4": 2, "5": 1, "6": 1, "7 to 36": 16}, "modes_that_carry_the_most_heat": [{"branch": 3, "at": "q = (1/9, 0, 0)", "equivalent_wavevectors": 2, "frequency_cm-1": 48, "speed_km_per_s": 6.6, "lifetime_ps": 19, "percent_of_heat": 3.8}, {"branch": 3, "at": "q = (0, 0, 1/9)", "equivalent_wavevectors": 2, "frequency_cm-1": 42, "speed_km_per_s": 5.9, "lifetime_ps": 19, "percent_of_heat": 2.8}, {"branch": 3, "at": "q = (0, 1/5, 0)", "equivalent_wavevectors": 2, "frequency_cm-1": 48, "speed_km_per_s": 6.7, "lifetime_ps": 12, "percent_of_heat": 2.6}, {"branch": 2, "at": "q = (1/9, 1/5, 0)", "equivalent_wavevectors": 4, "frequency_cm-1": 38, "speed_km_per_s": 3.7, "lifetime_ps": 24, "percent_of_heat": 2.5}, {"branch": 3, "at": "q = (1/9, 1/5, −1/9)", "equivalent_wavevectors": 4, "frequency_cm-1": 70, "speed_km_per_s": 6.3, "lifetime_ps": 7.7, "percent_of_heat": 2.4}, {"branch": 2, "at": "q = (0, 1/5, 1/9)", "equivalent_wavevectors": 4, "frequency_cm-1": 39, "speed_km_per_s": 3.9, "lifetime_ps": 19, "percent_of_heat": 2.2}, {"branch": 1, "at": "q = (1/9, 0, −1/9)", "equivalent_wavevectors": 2, "frequency_cm-1": 29, "speed_km_per_s": 3.5, "lifetime_ps": 33, "percent_of_heat": 1.9}, {"branch": 2, "at": "q = (1/9, 0, −1/9)", "equivalent_wavevectors": 2, "frequency_cm-1": 31, "speed_km_per_s": 3.8, "lifetime_ps": 27, "percent_of_heat": 1.8}], "heat_capacity_weighted_anharmonic_linewidth_percent_of_frequency": 4.6, "cubic_forces_at_classical_thermal_displacements_percent_of_harmonic": 24, "four_phonon_percent_of_heat_carrying_phonons_scattering": 12, "tunnelling_percent_of_conductivity": 15}, "ground_state": {"method": "r²SCAN+U", "program": "dft", "energy_above_hull_meV_per_atom": 0, "magnetic_order": "ferromagnetic", "kind_of_order_is_decided_in_this_method": false}, "notes_on_the_results": {"notes": ["The direction of the lowest principal value lies 2° from the normal to a and b.", "The conductivity would be 13% higher without four-phonon scattering, and unchanged in the relaxation-time approximation.", "Our own correction for the longest sound waves, which phono3py's mesh samples poorly, gives 11% of the conductivity.", "The grains' walls are taken to scatter every phonon. The conductivity in grains includes 0.54 W/(m K) of tunnelling, which was calculated again with the walls' scattering added to the modes' widths. The values by axis within one grain include tunnelling.", "Tunnelling isn't calculated again for the mean values without four-phonon scattering and with one isotope of each element, but is held at 0.54 W/(m K).", "By the fitted force constants, the lowest optical mode at Γ is 144 cm⁻¹, with 66% of its kinetic energy on Na (56% on Na1 and 10% on Na2), 16% on Sb and 16% on Co; and the lowest mode of the waves that double the cell, at q = (0, 0, 1/2), is 76 cm⁻¹, moving the atoms mostly along a, with 39% of its kinetic energy on Co, 38% on Sb and 22% on O (14% on O2). A mode can be low because its atoms are heavy, so these shares needn't show which atom is held most loosely.", "At 600 K its phonons are strongly damped. Heat then also shifts their frequencies, which is left out, and can change the value by a third or more.", "A separate calculation of its harmonic spectrum, by frozen waves, found no imaginary mode at its own wavevectors.", "The remaining notes are on the crystal's structure and ground state.", "The magnetic order is undecided, since the lowest states are too close to rank with confidence.", "The gap depends on the order: in r²SCAN+U and on the same k-points, another state, with opposed spins and no net moment, has a gap that is 0.05 eV wider."]}, "run_times": {"this_property": ["Drawing of randomly displaced supercells: 2 s on 4 vCPUs (AMD EPYC).", "r²SCAN+U single point, 104 runs (spin-polarised): from 11 s (36 atoms, 12 k-points) to 2.3 min (60 atoms, 9 k-points) on 16 vCPUs (AMD EPYC), summing to 50 min.", "r²SCAN+U single point, 18 runs (36 atoms, spin-polarised): from 33 s (6 k-points) to 64 s (9 k-points) on 4 vCPUs (AMD EPYC), summing to 13 min.", "PBEsol+U single point, 5 runs (12 atoms, spin-polarised): from 7 s (84 k-points) to 33 s (288 k-points) on 4 vCPUs (AMD EPYC), summing to 71 s.", "PBEsol+U search for the lowest filling of the orbitals, 2 runs (12 atoms, 3×3×3 k-mesh, spin-polarised, light settings): 6 to 54 s each on 4 vCPUs (AMD EPYC).", "PBEsol+U relaxation (12 atoms, 84 k-points, spin-polarised, 5 steps): 11 s on 16 vCPUs (AMD EPYC).", "PBEsol+U single point with band energies, 2 runs (12 atoms, 288 k-points, spin-polarised): 11 s (bands at 24 k-points) and 14 s (bands at 151 k-points) on 16 vCPUs (AMD EPYC).", "PBEsol+U single point with band energies (12 atoms, 288 k-points, bands at 10 k-points, spin-polarised): 24 s on 4 vCPUs (AMD EPYC).", "PBEsol+U DFPT permittivity and Born charges with their ground state (12 atoms, 5×5×5 k-mesh, 6×6×6 k-mesh for the field's response in a reduced basis, 800-point k-mesh for the sum of the electric susceptibility, spin-polarised): 3.5 min on 16 vCPUs (AMD EPYC).", "phono3py and FourPhonon, phonon Boltzmann transport with three-phonon scattering and randomly sampled four-phonon processes, after a fit of force constants to given forces (12 atoms, 810 three-phonon q-points): 7.1 min on 16 vCPUs (AMD EPYC).", "Together these used 17 vCPU-hours."]}}